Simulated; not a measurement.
{"material": "amorphous SiO₂/largely crystalline HfO₂ with an oxide layer of B, at 10.9×10¹⁴ cations/cm²", "family": "thinner and thicker dipole layers between amorphous silica and largely crystalline hafnia", "design": {"dopant": "B", "codopant": null, "share": 50, "cations": 12}, "added_cations_1e14_per_cm2": {"B": 10.88}, "method": "Learned potentials made this structure. NEP89 quenched the two films, and PET-MAD relaxed them, and then, with every mass set to 25 u, melted the middle of the stack at 5000 K, held it at 3200 K for 4.5 ps, cooled it to 1400 K in 9 ps and then to 100 K, and relaxed it. r²SCAN at 500 eV (PAW, Γ point, dipole correction) then relaxed it for up to 12 steps, towards 0.12 eV/Å. Atoms tagged 0 stayed where the potentials put them, and those tagged 2 moved as one body. The undoped stacks' and crystalline oxides' values were calculated beforehand in the DFT code, with the same PAW files. A threshold shift is the vacuum step of a blank, which is the same stack with a layer of HfO₂, less this stack's. The blank's layer has as many cations as this one. What HSE06 adds to the blank is taken from a blank with eight. No cell was tested for whether bonds still join the silica to the hafnia.", "check_against_measurements": "At this dose the method failed its check. With La, Al and Y, mean shifts from the blank were 0.37 V off, where predicting no shift gives 0.29, though the three came out in the measured order. From the stack with no layer, which wasn't the check's zero, they were 0.20 V off. The measured values were interpolated or scaled from other doses, and the other elements and quantities are unchecked at this one. No measured shift was compared for B.", "limits": "There is no silicon channel, gate metal or fixed charge, and the layer was put at the interface by hand. The potentials have no explicit long-range electrostatics. PET-MAD's energies favour large dipoles more than r²SCAN's do, so it probably exaggerates differences between layers. The slab's free faces can set its gap. The melt's height is fixed by an assumed volume for each oxide, which the added thickness mostly repeats.", "note": "This is one small glass. Its step scatters from glass to glass by 0.6 to 1.2 V, depending on the layer, so only the mean of many is a prediction. A state's shares are as the DFT code divides it among the atoms, and another division would give other shares.", "zero_of_the_shifts": "The blank only adds HfO₂ to HfO₂, which should shift nothing, yet its vacuum step lies 0.41 ± 0.05 V from that of the stack with no layer, for an unknown cause. So the zero of these shifts is unsure by about that much, and those from the blank were mostly more negative than the measured ones. This layer's mean shift is negative from the blank and positive from the stack with no layer, so the calculation doesn't show which way it moves a threshold.", "threshold_shift_of_all_cells_V": {"mean": -0.184, "standard_error": 0.105, "cells": 127, "mean_from_the_stack_with_no_layer": 0.22}, "r2SCAN": {"vacuum_step_hafnia_less_silica_eV": -2.108, "slab_gap_eV": 3.998, "highest_filled_state_shares": {"Si": 0.02, "O": 0.95, "Hf": 0.01, "B": 0.02}, "lowest_empty_state_shares": {"Si": 0.0, "O": 0.39, "Hf": 0.61, "B": 0.0}, "threshold_shift_V": 0.485, "largest_force_left_eV_per_angstrom": 0.084, "dopants": {"B": {"effective_coordination_number": 3.04, "oxygen_bond_angstrom": 1.372, "share_of_its_oxygens_on_Si": 0.2, "share_of_its_oxygens_on_Hf": 0.63}}, "Si_O_Si_bridges": 43, "oxygens_on_one_Si": 10, "O_O_bonds": 0}, "structure_from_the_learned_potentials": {"cell_angstrom": [10.5, 10.5, 30.0], "elements": "Si Si O O O O Si Si O Si Si Si O O Si O O O O O Si Si Si O Si Si O O Si Si O Si O O O O O Si Si O O O O O O O O O O O Si O Si O O O Si O O O Si O O O O O O O O Si Si O O O O O Hf Hf Hf O O O Hf O O O O O Hf O Hf O Hf O O O O Hf O O Hf O Hf Hf Hf O O Hf Hf O Hf O O O O O Hf O O O O O Hf Hf Hf O Hf O Hf O O O O O O Hf O O O O O Hf O Hf O B B O B B O O B B O O O O B O O O O O B B B O O O O B O B", "tags": "111011101000100000101010100111110001000011100110010010100101111001100101112111111212122221212121122212221112112222121112212121122211112222221121111111111111111111111111111111", "positions_angstrom": [[2.158, 1.692, 11.43], [8.241, 0.94, 9.421], [1.807, 5.673, 9.729], [2.651, 1.291, 7.396], [1.967, 8.527, 13.072], [7.762, 8.262, 10.423], [0.395, 8.777, 13.335], [8.625, 1.405, 6.287], [4.315, 7.257, 13.204], [2.862, 2.906, 7.326], [1.826, 6.92, 8.679], [10.411, 3.842, 6.237], [9.298, 5.484, 13.565], [6.499, 3.457, 7.56], [7.624, 4.631, 7.604], [4.256, 3.054, 6.405], [7.015, 5.874, 6.78], [8.949, 10.359, 5.864], [4.37, 9.866, 13.37], [7.37, 8.236, 5.738], [8.555, 9.314, 11.438], [3.783, 0.12, 7.434], [2.454, 4.238, 10.101], [3.461, 9.398, 6.402], [3.567, 8.612, 12.729], [7.291, 8.768, 8.945], [8.755, 1.414, 7.93], [6.716, 6.143, 13.422], [7.8, 4.977, 13.199], [7.367, 3.859, 10.33], [7.522, 9.799, 12.595], [10.166, 6.097, 14.741], [2.096, 7.242, 5.533], [6.136, 8.044, 8.054], [7.091, 1.838, 5.8], [1.11, 5.374, 14.884], [9.135, 4.276, 7.15], [0.604, 6.722, 6.021], [6.324, 7.329, 6.591], [3.176, 3.6, 8.785], [3.772, 1.983, 11.532], [9.862, 8.561, 12.099], [7.966, 2.364, 10.128], [7.843, 4.937, 9.168], [9.776, 2.42, 5.655], [3.627, 8.727, 11.119], [1.643, 8.364, 9.433], [1.421, 3.504, 6.82], [3.222, 7.095, 7.856], [7.918, 4.546, 11.662], [3.409, 7.758, 6.378], [8.639, 8.682, 7.985], [5.566, 6.964, 14.212], [4.869, 7.239, 5.869], [10.475, 7.73, 14.559], [10.0, 7.893, 5.756], [8.78, 8.806, 6.337], [1.948, 0.276, 10.641], [7.026, 10.352, 9.192], [5.776, 3.558, 10.483], [4.627, 3.382, 11.616], [4.936, 6.141, 15.46], [1.512, 3.008, 10.666], [5.224, 0.85, 7.209], [3.758, 9.966, 8.895], [7.428, 3.671, 14.086], [3.542, 4.541, 11.267], [0.204, 5.249, 5.4], [0.657, 6.54, 7.638], [2.711, 9.469, 10.021], [5.748, 2.313, 6.688], [9.125, 0.074, 10.512], [3.811, 2.454, 20.759], [9.468, 2.99, 17.572], [7.934, 2.493, 24.595], [0.588, 9.61, 16.95], [4.919, 7.922, 20.531], [5.026, 4.11, 20.378], [0.147, 1.31, 16.917], [9.048, 2.215, 20.32], [6.325, 2.451, 20.797], [2.684, 5.997, 24.588], [9.826, 7.795, 20.567], [10.375, 2.495, 24.537], [2.438, 0.39, 16.801], [7.936, 5.991, 24.59], [2.677, 9.496, 24.592], [10.329, 7.748, 22.581], [9.08, 7.744, 24.167], [5.757, 7.812, 18.612], [6.493, 9.492, 23.067], [1.288, 3.103, 17.499], [9.081, 0.742, 24.169], [0.225, 7.486, 18.807], [7.606, 4.239, 22.778], [3.09, 4.567, 19.486], [8.657, 6.262, 20.937], [3.827, 0.744, 24.168], [5.079, 0.742, 22.583], [7.609, 0.74, 22.781], [10.26, 0.655, 20.499], [5.08, 7.742, 22.581], [3.827, 7.745, 24.164], [3.83, 4.244, 24.169], [9.894, 7.872, 16.973], [6.117, 9.512, 20.945], [1.061, 2.448, 20.993], [1.244, 5.997, 23.061], [6.209, 10.138, 14.046], [5.606, 6.004, 20.819], [6.494, 5.991, 23.066], [7.608, 7.744, 22.779], [5.079, 4.243, 22.584], [10.331, 0.744, 22.582], [1.232, 9.319, 20.777], [10.376, 5.996, 24.535], [1.78, 6.113, 19.119], [6.805, 0.014, 16.372], [0.856, 1.041, 18.876], [2.357, 7.748, 22.773], [2.359, 0.747, 22.776], [2.946, 7.528, 20.004], [6.493, 2.49, 23.068], [7.638, 2.472, 18.903], [1.241, 9.497, 23.062], [7.854, 4.308, 19.486], [5.001, 0.752, 20.359], [10.372, 9.497, 24.537], [1.244, 2.496, 23.064], [2.682, 2.496, 24.593], [6.263, 1.614, 14.065], [0.196, 4.558, 18.956], [0.792, 6.002, 20.92], [8.786, 0.621, 17.555], [5.118, 9.492, 24.535], [9.081, 4.241, 24.165], [5.124, 2.492, 24.541], [5.126, 5.996, 24.541], [7.929, 9.493, 24.6], [2.358, 4.246, 22.778], [3.64, 9.672, 20.506], [9.454, 4.514, 20.635], [10.33, 4.242, 22.579], [2.252, 2.615, 19.45], [5.563, 3.681, 18.451], [5.763, 3.362, 17.139], [6.318, 2.913, 13.782], [1.465, 1.585, 12.889], [6.063, 0.971, 17.172], [0.096, 3.641, 17.937], [9.066, 9.6, 20.431], [2.375, 9.23, 18.537], [1.944, 5.507, 15.961], [0.713, 1.052, 13.898], [6.198, 0.81, 18.653], [1.648, 6.299, 17.042], [9.411, 6.139, 16.163], [8.248, 7.658, 18.347], [8.109, 10.255, 16.721], [5.224, 3.908, 16.058], [8.665, 9.175, 16.161], [5.293, 3.552, 13.073], [6.686, 2.336, 16.938], [0.193, 10.28, 13.848], [1.808, 9.847, 17.515], [7.0, 7.726, 18.438], [3.626, 0.847, 17.367], [6.19, 8.3, 14.81], [3.606, 1.246, 18.677], [3.075, 4.74, 15.955], [0.412, 1.739, 15.027], [2.453, 9.033, 19.967], [4.732, 0.893, 16.638], [4.388, 4.968, 15.814]]}, "structure_after_r2SCAN": {"cell_angstrom": [10.5, 10.5, 30.0], "elements": "Si Si O O O O Si Si O Si Si Si O O Si O O O O O Si Si Si O Si Si O O Si Si O Si O O O O O Si Si O O O O O O O O O O O Si O Si O O O Si O O O Si O O O O O O O O Si Si O O O O O Hf Hf Hf O O O Hf O O O O O Hf O Hf O Hf O O O O Hf O O Hf O Hf Hf Hf O O Hf Hf O Hf O O O O O Hf O O O O O Hf Hf Hf O Hf O Hf O O O O O O Hf O O O O O Hf O Hf O B B O B B O O B B O O O O B O O O O O B B B O O O O B O B", "tags": "111011101000100000101010100111110001000011100110010010100101111001100101112111111212122221212121122212221112112222121112212121122211112222221121111111111111111111111111111111", "positions_angstrom": [[2.217, 1.693, 11.389], [8.245, 0.934, 9.411], [1.804, 5.673, 9.726], [2.651, 1.291, 7.396], [2.055, 8.501, 13.04], [7.779, 8.259, 10.417], [0.484, 8.793, 13.246], [8.625, 1.405, 6.287], [4.41, 7.25, 13.181], [2.862, 2.906, 7.326], [1.826, 6.92, 8.679], [10.411, 3.842, 6.237], [9.368, 5.464, 13.536], [6.499, 3.457, 7.56], [7.624, 4.631, 7.604], [4.256, 3.054, 6.405], [7.015, 5.874, 6.78], [8.949, 10.359, 5.864], [4.46, 9.85, 13.314], [7.37, 8.236, 5.738], [8.615, 9.302, 11.398], [3.783, 0.12, 7.434], [2.452, 4.24, 10.093], [3.461, 9.398, 6.402], [3.654, 8.594, 12.684], [7.291, 8.768, 8.945], [8.755, 1.414, 7.93], [6.831, 6.197, 13.376], [7.863, 4.981, 13.173], [7.391, 3.854, 10.32], [7.619, 9.798, 12.584], [10.222, 6.133, 14.684], [2.096, 7.242, 5.533], [6.136, 8.044, 8.054], [7.091, 1.838, 5.8], [1.181, 5.438, 14.821], [9.135, 4.276, 7.15], [0.604, 6.722, 6.021], [6.324, 7.329, 6.591], [3.176, 3.6, 8.785], [3.826, 1.993, 11.466], [9.942, 8.553, 12.025], [7.965, 2.348, 10.132], [7.843, 4.937, 9.168], [9.776, 2.42, 5.655], [3.68, 8.684, 11.075], [1.644, 8.362, 9.44], [1.421, 3.504, 6.82], [3.222, 7.095, 7.856], [7.975, 4.514, 11.651], [3.409, 7.758, 6.378], [8.639, 8.682, 7.985], [5.677, 6.996, 14.176], [4.869, 7.239, 5.869], [10.54, 7.766, 14.484], [10.0, 7.893, 5.756], [8.78, 8.806, 6.337], [1.985, 0.25, 10.666], [7.026, 10.352, 9.192], [5.796, 3.6, 10.462], [4.648, 3.406, 11.583], [5.085, 6.157, 15.429], [1.529, 2.988, 10.634], [5.224, 0.85, 7.209], [3.758, 9.966, 8.895], [7.44, 3.701, 14.077], [3.538, 4.547, 11.261], [0.204, 5.249, 5.4], [0.657, 6.54, 7.638], [2.732, 9.448, 10.018], [5.748, 2.313, 6.688], [9.161, 0.064, 10.471], [3.929, 2.66, 20.622], [9.558, 3.16, 17.476], [8.057, 2.684, 24.456], [0.718, 9.766, 16.85], [5.049, 8.113, 20.387], [5.164, 4.304, 20.211], [0.259, 1.465, 16.815], [9.157, 2.383, 20.18], [6.44, 2.63, 20.669], [2.807, 6.188, 24.45], [9.937, 7.979, 20.438], [10.498, 2.687, 24.399], [2.544, 0.579, 16.684], [8.059, 6.182, 24.451], [2.8, 9.688, 24.454], [10.452, 7.939, 22.442], [9.203, 7.936, 24.029], [5.881, 7.992, 18.468], [6.616, 9.684, 22.929], [1.376, 3.27, 17.352], [9.204, 0.933, 24.031], [0.346, 7.668, 18.693], [7.73, 4.43, 22.639], [3.233, 4.769, 19.326], [8.786, 6.436, 20.804], [3.95, 0.935, 24.029], [5.202, 0.934, 22.444], [7.732, 0.931, 22.643], [10.386, 0.838, 20.364], [5.203, 7.933, 22.442], [3.95, 7.936, 24.026], [3.953, 4.436, 24.03], [10.058, 7.986, 16.826], [6.239, 9.695, 20.814], [1.179, 2.656, 20.859], [1.367, 6.188, 22.923], [6.293, 10.161, 14.002], [5.727, 6.192, 20.685], [6.617, 6.182, 22.928], [7.731, 7.935, 22.641], [5.202, 4.434, 22.446], [10.454, 0.935, 22.443], [1.37, 9.51, 20.647], [10.499, 6.188, 24.396], [1.901, 6.315, 18.994], [6.948, 0.09, 16.284], [1.006, 1.218, 18.771], [2.48, 7.939, 22.635], [2.482, 0.938, 22.637], [3.07, 7.712, 19.889], [6.616, 2.681, 22.929], [7.754, 2.647, 18.759], [1.364, 9.688, 22.924], [7.946, 4.479, 19.377], [5.127, 0.944, 20.221], [10.495, 9.688, 24.398], [1.367, 2.687, 22.926], [2.805, 2.688, 24.455], [6.289, 1.634, 13.974], [0.324, 4.728, 18.833], [0.926, 6.196, 20.786], [8.916, 0.76, 17.448], [5.241, 9.684, 24.396], [9.204, 4.432, 24.026], [5.247, 2.684, 24.403], [5.249, 6.188, 24.402], [8.052, 9.684, 24.462], [2.481, 4.437, 22.639], [3.772, 9.866, 20.372], [9.567, 4.683, 20.495], [10.453, 4.433, 22.44], [2.376, 2.817, 19.316], [5.706, 3.815, 18.294], [5.846, 3.424, 16.988], [6.334, 2.945, 13.736], [1.572, 1.643, 12.869], [6.197, 1.053, 17.059], [0.195, 3.812, 17.811], [9.193, 9.787, 20.329], [2.522, 9.404, 18.408], [2.005, 5.672, 15.884], [0.768, 1.084, 13.805], [6.335, 0.941, 18.542], [1.688, 6.548, 16.898], [9.499, 6.213, 16.119], [8.376, 7.87, 18.204], [8.269, 10.375, 16.605], [5.186, 3.875, 15.932], [8.847, 9.32, 16.02], [5.31, 3.595, 13.04], [6.792, 2.425, 16.797], [0.294, 10.303, 13.728], [1.938, 10.017, 17.389], [7.124, 7.923, 18.272], [3.75, 0.997, 17.245], [6.273, 8.335, 14.797], [3.74, 1.459, 18.533], [3.133, 4.919, 15.964], [0.386, 1.77, 14.914], [2.588, 9.22, 19.835], [4.866, 0.924, 16.533], [4.449, 5.021, 15.75]]}, "run_times": ["melt and quench of 2 cells with the learned potential PET-MAD, 64 runs (174 atoms): 2,327 to 4,877 s each on 4 vCPUs (AMD EPYC, Intel Xeon).", "r²SCAN relaxation, 128 runs (174 atoms): 106 to 581 s each on 16 vCPUs (AMD EPYC, Intel Xeon).", "HSE06 single point, 4 runs (174 atoms): 406 to 969 s each on 16 vCPUs (AMD EPYC, Intel Xeon)."]}